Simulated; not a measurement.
{"formula": "Y2V2O7", "space_group": "P-1", "property": "magnetic ground state among collinear orders", "method": {"name": "r²SCAN+U (U = 1 eV on V)", "program": "dft", "known_error": "On oxides and halides with a U in our tests, it told rightly whether a magnet has a net moment or is an antiferromagnet in 158 of 184, missed measured ordered moments by 0.3 μB on average, and gave an order to 10 of 11 that really have none. Its competing phases and elements may have used one too. Put on one zero, their energies agreed within 0.13 meV per atom in nine of ten, but about one magnetic run in fifty ended in another state."}, "notes": ["The moments are spins alone, and a site's is that within a sphere whose radius is about 0.4 of its atom's shortest bond.", "A label such as V1 counts that element's sites, in the structure's order.", "In our tests on oxides, the gap in r²SCAN with a U missed measured ones by 0.5 eV on average, and was about as often too wide as too narrow.", "With a U, an order of the d orbitals can distort a crystal far more than it really does."], "caution": "Some of these results are doubtful; see the notes after them.", "structure": {"cell": {"a": 5.787, "b": 7.261, "c": 8.158, "alpha": 82.98, "beta": 81.17, "gamma": 71.27}, "sites": [["Y", "2i", 0.1805, 0.3525, 0.3456], ["Y", "2i", 0.2016, 0.8407, 0.8437], ["V", "2i", 0.2325, 0.8354, 0.4417], ["V", "2i", 0.2865, 0.3072, 0.8994], ["O", "2i", 0.0521, 0.0851, 0.3514], ["O", "2i", 0.0947, 0.6436, 0.4252], ["O", "2i", 0.1118, 0.1436, 0.9347], ["O", "2i", 0.1259, 0.5468, 0.835], ["O", "2i", 0.4163, 0.3035, 0.08], ["O", "2i", 0.4439, 0.7974, 0.6032], ["O", "2i", 0.483, 0.7788, 0.2488]], "relaxed_in": "r²SCAN+U (U = 1 eV on V)", "starting_structure": "a calculated one from the Materials Project"}, "values": {"magnetic_order": "ferromagnetic", "kind_of_order_is_decided_in_this_method": false, "net_moment_μB_per_formula_unit": 2.0, "magnetisation_T": 0.15, "site_moments_μB": {"V1": 1.29, "V2": 0.22, "O7": -0.08}, "list_of_orders_from_another_structure_or_filling": [{"order": "spins opposed in none of the V–V pairs at 3.47 Å, none at 3.61 Å, all at 4.74 Å and all at 4.79 Å", "energy_meV_per_magnetic_atom": -18.2}, {"order": "spins opposed in none of the V–V pairs at 3.47 Å, none at 3.61 Å, none at 4.74 Å and all at 4.79 Å", "energy_meV_per_magnetic_atom": -17.1}, {"order": "spins opposed in none of the V–V pairs at 3.47 Å, none at 3.61 Å, all at 4.74 Å and none at 4.79 Å", "energy_meV_per_magnetic_atom": -16.8}, {"order": "spins opposed in half of the V–V pairs at 3.47 Å, none at 3.61 Å, half at 4.74 Å and 1/4 at 4.79 Å", "energy_meV_per_magnetic_atom": -16.6}, {"order": "parallel spins", "energy_meV_per_magnetic_atom": 0}, {"order": "spins opposed in none of the V–V pairs at 3.47 Å, all at 3.61 Å, none at 4.74 Å and half at 4.79 Å", "energy_meV_per_magnetic_atom": 122}]}, "ground_state": {"method": "r²SCAN+U", "program": "dft", "energy_above_hull_meV_per_atom": 79}, "notes_on_the_results": {"notes": ["By their coarse meshes of k-points, the list's energies can be several meV off.", "The runs in the list of orders had another structure, spin state or filling of the orbitals than the ground state, so their energies don't measure the coupling of its spins.", "The crystal's relaxation began in space group C2/m with 11 atoms in the primitive cell, and didn't keep that symmetry.", "Another structure of this formula, one from the Materials Project in space group Fd-3m, lies 39 meV per atom below the crystal.", "The magnetic order is undecided, since an order that lay near or below parallel spins in rougher runs has no final run on this structure. The values are for the lowest that has one. The pairs that O bridges at over 140° are V–O–V at 3.61 Å (170°).", "This is the lowest state found from 25 collinear starts. The list's distances and energies, per magnetic atom, are from rougher runs with fewer k-points, on one structure from earlier in the search, far from the final one. With the two compared states relaxed and with the full k-points, the best other state lies 1.0 meV per magnetic atom higher. The list leaves out further states, from −14.1 up. The atoms that count as magnetic here are half of the V.", "Parallel spins gain 140 meV per magnetic atom by a distortion that changes the crystal's symmetry, to which an opposed order led.", "Another order, which lay 18.2 meV per magnetic atom below parallel spins in the rougher runs, has no final run on this state's structure. So their lead may be smaller.", "The electrons with a U may settle in several states, and this is the lowest that a search found in this cell. The orbitals with a U have less symmetry than the starting structure, and the atoms were free to follow."]}}